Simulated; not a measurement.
{"material": "amorphous Zn₅₇Al₁₈Si₁₈Sn₇ oxide", "nominal_atomic_percent": {"Al": 7.69, "O": 57.26, "Si": 7.69, "Sn": 2.99, "Zn": 24.36}, "how_its_cells_were_made": "The learned potential PET-MAD-S 1.6 cooled 6 melts of about 102 atoms (starting temperature 2700 to 3000 K) at 58 to 66 K/ps, with its pressure corrected to DFT's, to 45% of their starting temperature, and then to 300 K in a few ps. VASP, in r²SCAN+rVV10 without spin, then relaxed each glass's atoms and volume at 0 K. Springs kept the hot anions from pairing. So fast a quench leaves more disorder than a real glass has, and the composition may really crystallise or unmix.", "cell": "Number 4 of 6. One cell's values scatter about the glass's.", "atoms_in_the_cell": {"Al": 8, "O": 59, "Si": 8, "Sn": 3, "Zn": 25}, "structure": {"method": "A learned potential's quench, last relaxed in r²SCAN+rVV10 by our DFT code.", "cubic_cell_side_angstrom": 10.635, "positions_angstrom": {"Al": [[2.15, 0.13, 7.41], [5.77, 10.38, 10.34], [10.6, 5.33, 6.79], [1.56, 7.08, 4.55], [5.3, 6.16, 4.11], [3.03, 2.04, 5.54], [2.07, 3.16, 8.37], [6.44, 2.64, 1.38]], "O": [[1.1, 3.42, 9.97], [10.35, 10.3, 9.88], [5.83, 6.22, 9.6], [4.43, 10.38, 3.53], [9.26, 6.18, 3.27], [9.28, 8.65, 2.15], [5.11, 4.96, 2.9], [0.32, 3.69, 7.46], [4.26, 0.82, 10.44], [0.75, 9.67, 6.96], [3.64, 3.88, 9.05], [1.8, 6.25, 2.93], [2.58, 8.54, 3.83], [2.46, 9.39, 8.7], [9.39, 0.95, 6.21], [7.44, 9.55, 10.51], [8.73, 1.61, 8.74], [3.81, 0.57, 6.79], [5.73, 2.08, 7.85], [6.16, 5.05, 7.22], [8.72, 6.92, 9.79], [1.27, 5.73, 0.46], [5.07, 2.07, 2.29], [0.74, 5.6, 5.26], [4.83, 9.18, 0.67], [2.85, 3.31, 6.75], [2.18, 7.51, 6.22], [1.61, 1.07, 5.88], [6.81, 7.51, 7.34], [8.92, 9.12, 7.06], [8.3, 8.67, 4.53], [4.07, 6.04, 5.31], [4.53, 8.62, 5.64], [1.75, 1.4, 8.6], [2.33, 2.62, 3.91], [7.6, 3.34, 5.81], [7.5, 0.92, 3.55], [1.76, 8.31, 1.07], [6.81, 1.26, 0.33], [0.06, 8.06, 4.39], [6.39, 0.24, 6.17], [9.53, 1.31, 1.4], [10.16, 2.98, 4.21], [6.89, 5.73, 4.77], [7.04, 6.56, 1.41], [5.13, 7.75, 3.35], [0.27, 6.47, 8.11], [5.93, 3.81, 0.16], [3.67, 6.56, 0.85], [7.7, 3.48, 2.35], [0.46, 3.69, 1.91], [1.88, 0.61, 1.59], [5.65, 10.16, 8.58], [3.02, 3.84, 1.27], [4.68, 2.56, 4.94], [0.02, 10.62, 3.66], [4.26, 6.95, 7.76], [9.08, 4.32, 10.32], [8.8, 5.53, 6.71]], "Si": [[9.28, 7.78, 3.55], [3.76, 7.3, 6.27], [5.8, 6.51, 8.05], [4.16, 8.89, 4.03], [5.32, 0.53, 7.4], [1.52, 4.08, 0.75], [2.17, 6.79, 1.43], [7.43, 4.92, 6.1]], "Sn": [[10.07, 9.82, 5.44], [3.92, 3.44, 3.13], [8.63, 0.5, 10.46]], "Zn": [[4.35, 5.01, 10.52], [3.23, 9.02, 10.34], [7.71, 1.74, 6.98], [1.39, 0.63, 10.35], [3.87, 0.54, 1.71], [0.12, 4.76, 3.63], [8.74, 7.45, 7.98], [0.77, 1.78, 2.99], [8.84, 10.55, 2.74], [7.11, 9.05, 6.17], [5.76, 1.02, 4.27], [5.37, 7.47, 1.32], [9.84, 3.17, 8.98], [9.31, 3.24, 1.28], [10.31, 5.92, 9.94], [1.31, 8.05, 7.97], [4.86, 2.46, 9.71], [9.9, 10.59, 8.03], [4.68, 3.68, 7.13], [0.16, 2.33, 5.92], [8.21, 7.98, 0.65], [8.32, 2.51, 4.11], [7.36, 5.32, 10.43], [7.54, 5.35, 2.8], [1.32, 9.57, 2.53]]}}, "density": {"method": "The volume that VASP's r²SCAN+rVV10 gave after the learned potential's quench.", "known_error": "It was 4% from the measured density (root mean square) in 45 oxide glasses and dense films.", "g_per_cm3": 4.66}, "thermal_conductivity": {"method": "Calculated by the harmonic theory of Allen and Feldman, in r²SCAN+rVV10 without spin, by our plane-wave PAW DFT code. That relaxed the cell's atoms again at its volume, to 0.003 eV/Å, and found its force constants by perturbation theory, at 500 eV and Γ. They were interpolated to 4×4×4 wavevectors, with the long-ranged forces of the Born charges. A mode's diffusivity sums its couplings to the others by the heat flux, and we gave that sum's delta function a Gaussian's standard deviation of 1.2 meV, which is four spacings of the lower half of the modes. The modes have Bose–Einstein statistics, and the structure is frozen at every temperature. Anharmonicity, the long free paths of sound waves, any electrons' heat and a film's interfaces are left out.", "known_error": "It usually reads low, and it failed its check on films. For about 55 bulk oxide glasses at room temperature, it gave a median 0.8 of the measured value, and 0.65 to 1.1 for eight in ten. About a quarter of those were measured as diffusivities, which we multiplied by our own heat capacities. For 19 oxide and nitride films the median was 0.8 too, but that range was 0.5 to 1.6, and it predicted the changes between one laboratory's films no better than assuming none. In–Zn and In–Ga–Zn oxides read 0.45 to 0.75, and no oxide of Hf or Zr could be checked. Other temperatures are nearly unchecked, and the cold values can be much lower still, as Si₃N₄'s was at 100 K.", "at_300_k_w_per_m_k": 0.75, "along_x_y_and_z_at_300_k_w_per_m_k": [0.772, 0.703, 0.775], "by_temperature_w_per_m_k": {"100 K": 0.419, "150 K": 0.553, "200 K": 0.643, "250 K": 0.706, "300 K": 0.75, "400 K": 0.806, "500 K": 0.837, "600 K": 0.856}}, "dielectric_response": {"method": "Perturbation theory in r²SCAN+rVV10 by our DFT code, on a shifted 2×2×2 mesh, with the ions' part from the harmonic modes at Γ. One soft mode can dominate that part in a cell.", "known_error": "These weren't themselves checked against measurements. In 356 oxide cells both constants were a median 2% above those of a method in VASP, whose static constant erred by about 25% against measured oxides. That one was 1.6 to 1.8 times too high for five of nine films with much La or Zr, and only 0.4 to 0.6 of the four highest measured constants, those of Nb₂O₅, SrTa₂O₆, LaLuO₃ and a bismuth borate.", "electronic_dielectric_constant": 3.41, "static_dielectric_constant": 10.8, "mean_born_charges_e": {"Al": 2.81, "O": -1.9, "Si": 3.21, "Sn": 3.65, "Zn": 2.12}}, "run_times": ["r²SCAN+rVV10 relaxation, perturbation theory with a field and Allen–Feldman sums in our DFT code (103 atoms): 514 s on 16 vCPUs (AMD EPYC)."]}